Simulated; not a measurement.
{"formula": "AgCrMo2O8", "space_group": "P-3m1", "property": "infrared spectrum", "method": {"name": "r²SCAN+U (U = 1 eV on Cr and 2.7 eV on Mo), from the harmonic vibrations at Γ and the Born charges, with those charges from Berry phases, and with the electronic permittivity in HSE06", "program": "dft", "known_error": "In our tests of r²SCAN on 200 measured infrared and Raman lines of 41 crystals, half of the frequencies were within 1.6% and nine in ten within 7%, soft ones worst, but no intensity was compared with a measurement; none of those tests was on a magnet."}, "notes": ["In our tests HSE06's electronic permittivity was 5% below the measured one in MnO, and 7 to 25% below PBEsol+U's in four oxides.", "By symmetry, the optical modes are 4A1g + 5Eg, seen in Raman spectra alone; 5A2u + 6Eu, seen in infrared spectra alone; and A1u + A2g, seen in neither.", "Only a few kinds of bond are examined in naming a mode's motion, so it may also stretch others.", "The magnetic order has less symmetry than the atoms, and the modes are averaged over its domains, so any splitting that it causes is left out.", "The lines are at their harmonic, transverse frequencies, and a negative one is imaginary. Stability away from Γ wasn't calculated. Intensities are areas, averaged over directions and for a mole of the formula as it's written. A relative one has the largest as 100, and is null where symmetry forbids the line. Brackets give the direction of the field that is absorbed. Only the main shares of the kinetic energy are given.", "The remaining notes are on the crystal's structure and ground state.", "In our tests on oxides, the gap in r²SCAN with a U missed measured ones by 0.5 eV on average, and was about as often too wide as too narrow.", "r²SCAN+U can choose the wrong magnetic order, or give one to a crystal that really has none."], "structure": {"cell": {"a": 5.656, "c": 6.336}, "sites": [["Ag", "1a", 0, 0, 0], ["Cr", "1b", 0, 0, 0.5], ["Mo", "2d", "1/3", "2/3", 0.2264], ["O", "2d", "1/3", "2/3", 0.9555], ["O", "6i", 0.1604, 0.8396, 0.3151]], "relaxed_in": "r²SCAN+U (U = 1 eV on Cr and 2.7 eV on Mo)", "starting_structure": "a calculated one from the Alexandria database"}, "values": {"infrared_active_lines": 11, "strongest_line_cm-1": null, "as_calculated_for_the_unstable_structure": {"strongest_line_cm-1": 791, "its_intensity_km_per_mol": 8169, "total_intensity_km_per_mol": 12012, "highest_polar_longitudinal_frequency_cm-1": 976, "lines": [{"frequency_cm-1": -59, "symmetry": "Eg", "relative_intensity": null, "raman_active": true, "kinetic_energy": "O 88%", "motion": "turns MoO₄ groups"}, {"frequency_cm-1": 62, "symmetry": "Eu (⊥ c)", "relative_intensity": 0, "raman_active": false, "kinetic_energy": "Ag 77%"}, {"frequency_cm-1": 74, "symmetry": "A2g", "relative_intensity": null, "raman_active": false, "kinetic_energy": "O 100%", "motion": "turns MoO₄ groups"}, {"frequency_cm-1": 122, "symmetry": "A2u (∥ c)", "relative_intensity": 0, "raman_active": false, "kinetic_energy": "Ag 74%, Mo 20%"}, {"frequency_cm-1": 131, "symmetry": "Eu (⊥ c)", "relative_intensity": 0, "raman_active": false, "kinetic_energy": "O 97%", "motion": "turns MoO₄ groups"}, {"frequency_cm-1": 161, "symmetry": "Eg", "relative_intensity": null, "raman_active": true, "kinetic_energy": "O 55%, Mo 45%", "motion": "shifts MoO₄ groups"}, {"frequency_cm-1": 167, "symmetry": "A1g", "relative_intensity": null, "raman_active": true, "kinetic_energy": "Mo 77%, O 23%", "motion": "shifts MoO₄ groups"}, {"frequency_cm-1": 178, "symmetry": "A1u", "relative_intensity": null, "raman_active": false, "kinetic_energy": "O 100%", "motion": "turns MoO₄ groups"}, {"frequency_cm-1": 286, "symmetry": "A2u (∥ c)", "relative_intensity": 0, "raman_active": false, "kinetic_energy": "O 41%, Cr 35%, Mo 22%", "motion": "bends MoO₄ groups"}, {"frequency_cm-1": 289, "symmetry": "Eu (⊥ c)", "relative_intensity": 8, "raman_active": false, "kinetic_energy": "O 61%, Cr 37%"}, {"frequency_cm-1": 322, "symmetry": "Eu (⊥ c)", "relative_intensity": 5, "raman_active": false, "kinetic_energy": "O 84%", "motion": "bends MoO₄ groups"}, {"frequency_cm-1": 336, "symmetry": "Eg", "relative_intensity": null, "raman_active": true, "kinetic_energy": "O 100%", "motion": "bends MoO₄ groups"}, {"frequency_cm-1": 349, "symmetry": "Eg", "relative_intensity": null, "raman_active": true, "kinetic_energy": "O 73%, Mo 27%", "motion": "bends MoO₄ groups"}, {"frequency_cm-1": 368, "symmetry": "A1g", "relative_intensity": null, "raman_active": true, "kinetic_energy": "O 96%", "motion": "bends MoO₄ groups"}, {"frequency_cm-1": 369, "symmetry": "Eu (⊥ c)", "relative_intensity": 4, "raman_active": false, "kinetic_energy": "Cr 43%, O 40%, Mo 17%", "motion": "stretches Cr–O"}, {"frequency_cm-1": 391, "symmetry": "A2u (∥ c)", "relative_intensity": 7, "raman_active": false, "kinetic_energy": "Cr 53%, O 46%"}, {"frequency_cm-1": 791, "symmetry": "Eu (⊥ c)", "relative_intensity": 100, "raman_active": false, "kinetic_energy": "O 82%, Mo 18%", "motion": "stretches Mo–O antisymmetrically"}, {"frequency_cm-1": 813, "symmetry": "Eg", "relative_intensity": null, "raman_active": true, "kinetic_energy": "O 84%, Mo 16%", "motion": "stretches Mo–O antisymmetrically"}, {"frequency_cm-1": 889, "symmetry": "A2u (∥ c)", "relative_intensity": 21, "raman_active": false, "kinetic_energy": "O 85%, Mo 15%", "motion": "stretches Mo–O antisymmetrically"}, {"frequency_cm-1": 936, "symmetry": "A1g", "relative_intensity": null, "raman_active": true, "kinetic_energy": "O 81%, Mo 19%", "motion": "stretches Mo–O antisymmetrically"}, {"frequency_cm-1": 970, "symmetry": "A2u (∥ c)", "relative_intensity": 0, "raman_active": false, "kinetic_energy": "O 96%", "motion": "stretches Mo–O"}, {"frequency_cm-1": 974, "symmetry": "A1g", "relative_intensity": null, "raman_active": true, "kinetic_energy": "O 100%", "motion": "stretches Mo–O symmetrically"}]}}, "ground_state": {"method": "r²SCAN+U", "program": "dft", "energy_above_hull_meV_per_atom": 27, "magnetic_order": "antiferromagnetic"}, "notes_on_the_results": {"notes": ["No line or strength counts as a value, since the structure is unstable.", "The Born charges, as means over directions and each element's atoms, are 1.45 for Ag, 4.70 for Cr, 4.58 for Mo and −1.91 for O. A line's dipole needn't follow from the mean Born charges, since their principal values run from −4.69 to −0.73 for O.", "An imaginary frequency means that in r²SCAN+U the crystal would distort along that vibration. Moving the atoms along the vibration at 59i cm⁻¹ would lower the space group to C2/m, or further, depending on how its components are combined."]}, "run_times": {"this_property": ["r²SCAN+U finite-difference Γ-point phonons with their ground state (24 atoms, 48 k-points, spin-polarised): 9.2 min on 16 vCPUs (Intel Xeon).", "r²SCAN+U single point with Berry-phase polarisation, 23 runs (24 atoms, 75 k-points, spin-polarised): 8 to 63 s each on 16 vCPUs, summing to 16 min.", "HSE06 single point (24 atoms, 18 k-points, spin-polarised): 15 s on 16 vCPUs (AMD EPYC).", "HSE06 DFPT permittivity and Born charges with their ground state (24 atoms, 18 k-points, further k-points of its own for the field's response, spin-polarised): 6.3 min on 32 vCPUs (Intel Xeon).", "Together these used 10 vCPU-hours."]}}